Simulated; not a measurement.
{"formula": "CuPdSbS3", "space_group": "P2_12_12_1", "property": "point defect", "of": {"defect": "Cu on Pd's site"}, "method": {"name": "DD-RSH-CAM supercell at one k-point, with the atoms held where r²SCAN left them after a search in PBEsol, and corrected for its size", "program": "VASP 6.6.1, with our DFT code for the band gap and the permittivities, and pydefect 0.10.1 for the correction"}, "notes": ["Charges from +1 to −3 were calculated, in a supercell of 96 atoms whose images lie 12.6 Å apart. There, at one mean-value k-point, away from Γ, VASP relaxed 13 defect structures with PBEsol, and then, with r²SCAN, the best at each charge that the defect held. A relaxation stops, often at its first step in the second functional, once it is predicted to gain under 4 meV more in the first or 8 meV in the second, and that gain is counted. One that runs out of steps may have up to 50 meV left. The size correction (after Kumagai and Oba) uses a static permittivity of 20 to 29 by axis.", "Where Cu has a partly filled d or f shell, its levels are less sure, since its structures and spins come from semilocal functionals, and a hybrid too can misplace such a shell.", "Only the nearest neighbours are listed, so longer bonds may be left out.", "The remaining notes are on the crystal's structure and ground state.", "r²SCAN puts Cu's and Ag's filled d levels too high, so such a compound's gap is typically 0.6 to 1.1 eV too narrow, and can close."], "structure": {"cell": {"a": 5.013, "b": 7.557, "c": 12.714}, "sites": [["Cu", "4a", 0.0266, 0.1184, 0.4361], ["Pd", "4a", 0.0059, 0.6303, 0.7508], ["Sb", "4a", 0.0417, 0.1241, 0.1278], ["S", "4a", 0.2203, 0.1284, 0.9134], ["S", "4a", 0.2284, 0.6295, 0.9161], ["S", "4a", 0.2491, 0.379, 0.7054]], "relaxed_in": "r²SCAN", "starting_structure": "a calculated one from the Open Quantum Materials Database"}, "values": {"host_band_gap_eV": 1.42, "stable_charges": [0], "transition_levels": []}, "ground_state": {"method": "r²SCAN", "program": "our DFT code", "energy_above_hull_meV_per_atom": 0, "magnetic_order": "none"}, "notes_on_the_results": {"notes": ["VASP then ran DD-RSH-CAM on four of the defect's structures and on the perfect cell, with the atoms held. Those are the states that were stable in r²SCAN or might become so, with any other spin that lay lowest in PBEsol but that neither of the two could hold, and the hybrid hasn't tested any other charge. The valence-band top is the perfect cell's highest level, moved by r²SCAN's step from its k-point to the true top, and the gap of 1.4 eV is DD-RSH-CAM's by our DFT code. These values leave out spin–orbit coupling, which narrows the ground state's gap by 0.03 eV. DD-RSH-CAM's share of exact exchange falls from 100% at short range to 6% at long range, which is the inverse of the crystal's electronic permittivity, and is half way between at 0.4 Å. Where a band edge is made of d levels whose shell isn't full, DD-RSH-CAM's gap can be far too wide: by 1 to 3 eV in the monoxides from MnO to NiO (Liu et al., 2020, J. Phys.: Condens. Matter 32, 015502). In our tests it is 0.7 eV too wide in TiO₂, whose shell is empty, and in LiCoO₂, whose cobalt has no moment, it is 6.5 eV where HSE06 gives 4.2. In our tests DD-RSH-CAM gives Cu₂O its measured gap, but makes those of CuCl, CuBr and CuI 0.5 to 0.8 eV too wide.", "The defect is neutral at every Fermi level, with no level found in the gap. No positive state was found to be stable in the gap (though the crossing (+1/0) lies only 0.27 eV inside the valence band). No negative state was found to be stable in the gap (though the crossing (0/−1) lies only 0.04 eV inside the conduction band).", "Counting from the valence-band top, the study from r²SCAN's energies, in HSE06's gap of 1.3 eV, has (+1/0) at 0.56 eV; (0/−1) at 1.05 eV. That puts (+1/0) 0.78 eV and (0/−1) 0.29 eV below HSE06's conduction-band bottom.", "At a charge of 0, with one unpaired electron and 72% of the atoms' spin on one Cu, it has 4 S at 2.29 to 2.40 Å, where Pd had 4 S at 2.33 to 2.38 Å."], "on_the_method": {"known_error": "This sort of defect wasn't checked systematically, but donors' levels deeper than 0.1 eV were 0.4 eV from measured ones on average, and anion vacancies' 0.2 eV."}}, "run_times": {"this_property": ["Our DFT code, r²SCAN DFPT permittivity and Born charges with their ground state (24 atoms, 96 k-points, further k-points of its own for the field's response): 10 s on one H100 GPU.", "Our DFT code, RPA@r²SCAN dielectric matrix at one q-point with its ground state (24 atoms, 2 k-points, 2,009 empty bands, 150 eV screening cutoff): 3.5 min on 16 vCPUs (Intel Xeon).", "Our DFT code, DD-RSH-CAM single point (24 atoms, 54 k-points): 5.0 min on 32 vCPUs (Intel Xeon).", "Our DFT code, DD-RSH-CAM's screened stand-in single point with band energies (24 atoms, 54 k-points, bands at 3 k-points): 5.9 min on 32 vCPUs (Intel Xeon).", "Our DFT code, r²SCAN single point (24 atoms, 24 k-points): 25 s on 4 vCPUs (Intel Xeon 6975P-C).", "Our DFT code, HSE06 single point with band energies (24 atoms, 54 k-points, bands at 3 k-points): 5.2 min on 32 vCPUs (Intel Xeon).", "Our DFT code, r²SCAN single point with band energies (24 atoms, 48 k-points, bands at 4 k-points): 47 s on 4 vCPUs (Intel Xeon).", "Our DFT code, r²SCAN DFPT Γ-point phonons, permittivity and Born charges with their ground state (24 atoms, 96 k-points, further k-points of its own for the field's response): 9.1 min on 16 vCPUs (Intel Xeon).", "pydefect, finite-size charge corrections, 22 runs: 2 to 4 s each on 4 vCPUs, summing to 54 s.", "Its runs, timed or not, include those on the perfect crystal, and the semilocal search for the defect's structures."]}}